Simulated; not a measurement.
{"formula": "NiRhPtGe", "space_group": "Fmmm", "property": "magnetic ground state among collinear orders", "method": {"name": "r²SCAN", "program": "dft", "known_error": "On metals of V to Ni other than oxides and halides in our tests, it told rightly whether a magnet has a net moment or is an antiferromagnet in 82 of 96, made strong magnets' net moments 14% too large on average, and gave moments to 13 of 22 that have no magnetic order. Its competing phases and elements may have used any of our builds. Put on one zero, their energies agreed within 0.13 meV per atom in nine of ten, but about one magnetic run in fifty ended in another state."}, "notes": ["The moments are spins alone, and a site's is that within a sphere whose radius is about 0.4 of its atom's shortest bond.", "The values with spin–orbit coupling rest on a further run, with no atom moved and the spins started along c. All the others leave it out.", "Moments that are too large can reverse the polarisation's sign, as they do in iron.", "In our tests r²SCAN made most magnetic metals' net moments too large, a few by over half. A weak moment can be several times too large, and even a large one may not be real."], "caution": "Some of these results are doubtful; see the notes after them.", "values": {"magnetic_order": "ferromagnetic", "kind_of_order_is_decided_in_this_method": true, "net_moment_μB_per_formula_unit": 0.92, "magnetisation_T": 0.2, "site_moments_μB": {"Ni": 0.58, "Rh": 0.33, "Pt": 0.11}, "spin_polarisation_at_fermi_level_percent": -37, "with_spin_orbit": {"sizes_of_spin_moments_μB": {"Ni": 0.54, "Rh": 0.31}, "net_spin_moment_μB_per_formula_unit": 0.85}, "without_it_on_the_same_k_points": {"sizes_of_spin_moments_μB": {"Ni": 0.56, "Rh": 0.32}, "net_spin_moment_μB_per_formula_unit": 0.89}, "list_of_orders": [{"order": "parallel spins", "energy_meV_per_magnetic_atom": 0}, {"order": "spins opposed in all of the Ni–Ni pairs at 3.28 Å, none at 3.61 Å and none at 3.90 Å (no moment on Rh)", "energy_meV_per_magnetic_atom": 7.2}, {"order": "spins opposed in none of the Ni–Ni pairs at 3.28 Å, none at 3.61 Å and all at 3.90 Å (0.4 μB on Ni and 0.2 μB on Rh)", "energy_meV_per_magnetic_atom": 15.4}, {"order": "spins opposed in none of the Ni–Ni pairs at 3.28 Å, 1/4 at 3.61 Å and 3/4 at 3.90 Å (0.4 μB on Ni and 0.2 μB on only half of the Rh)", "energy_meV_per_magnetic_atom": 15.4}]}, "structure": {"cell": {"a": 7.115, "b": 7.702, "c": 7.834}, "sites": [["Ni", "8i", 0, 0, 0.2093], ["Rh", "8g", 0.2993, 0, 0], ["Pt", "8f", 0.25, 0.25, 0.25], ["Ge", "8h", 0, 0.2332, 0]], "relaxed_in": "r²SCAN", "starting_structure": "a calculated one, made by putting other elements into a structure from the Materials Project or the Crystallography Open Database and relaxing it with the learned potential PET-OMat"}, "ground_state": {"method": "r²SCAN", "program": "dft", "energy_above_hull_meV_per_atom": 55}, "notes_on_the_results": {"notes": ["By their coarse meshes of k-points, the list's energies can be several meV off.", "The polarisation is averaged over about 0.1 eV, and is negative since it favours the minority spin.", "This is the lowest state found from 18 collinear starts. The list's distances and energies, per Ni or Rh atom, are from rougher runs with fewer k-points, on the structure relaxed from parallel spins. With the two compared states relaxed and with the full k-points, the best other state lies 7.6 meV per Ni or Rh atom higher. The list leaves out further states, from +15.6 up."]}}